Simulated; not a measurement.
{"formula": "SrZnCoF6", "space_group": "P-31c", "property": "phonon spectrum", "method": {"name": "harmonic phonons by finite displacements in r²SCAN+U", "program": "The DFT code for the forces and phonopy 4.13 for the interpolation, with our own scripts for the force constants and sums", "known_error": "In our tests of r²SCAN on magnetic insulators, mostly with a U, the highest optical frequency at Γ, without any longitudinal shift, was typically 1% from the measured one and at worst 35% (17 crystals), and the entropy, which lacks the spins' part, up to 22% too low (4)."}, "notes": ["The force constants are from frozen waves at 4 distinct wavevectors, on a superlattice that is at least 10 Å across.", "The LO–TO splitting is from Born charges and ε∞ found by perturbation theory with PBEsol+U, on the crystal as relaxed in PBEsol+U, with a U of 3.32 eV on Co, so the longitudinal modes and the highest frequency are less sure than the rest.", "The optical frequencies at Γ are without the shift of the longitudinal modes.", "The sums over the modes are given whether or not the crystal survives to each temperature, and leave out anharmonicity, thermal expansion and the spins' part.", "An instability between the calculated wavevectors could be missed, as could a weak one to a uniform strain.", "The Debye temperature is that of a Debye spectrum with the same mean frequency, and can lie far from the usual one, which rests on the sound waves.", "The dispersion's lines are in the reciprocal axes of the conventional cell, and run from Γ up to the wave that doubles the primitive cell. A point with * is interpolated, which is least sure for the lowest branches, and can make a real mode imaginary. At ζ = 0 the longitudinal modes have their shift for that direction.", "The remaining notes are on the crystal's structure and ground state.", "In our tests on five chlorides and bromides, the gap in r²SCAN with a U was up to 1.5 eV too narrow. We have tested no fluoride, whose gap may be several eV too narrow.", "r²SCAN+U can choose the wrong magnetic order, or give one to a crystal that really has none."], "caution": "The crystal's structure or ground state is in some doubt; see the notes after the results.", "values": {"has_imaginary_modes": false, "highest_frequency_cm-1": 466, "optical_frequencies_at_gamma_cm-1": [79, 79, 92, 94, 98, 98, 114, 114, 119, 124, 124, 127, 135, 135, 167, 180, 180, 188, 188, 192, 209, 212, 229, 237, 237, 238, 238, 254, 254, 257, 257, 309, 309, 310, 310, 339, 339, 340, 343, 346, 346, 355, 403, 403, 407, 408, 408, 411, 452, 459, 459], "highest_longitudinal_frequency_at_gamma_cm-1": 465, "frequencies_at_zone_boundary_cm-1": {"M": [27, 48, 59, 62, 83, 96, 98, 100, 103, 106, 113, 126, 131, 134, 140, 145, 152, 152, 158, 181, 186, 191, 193, 194, 201, 219, 230, 235, 242, 245, 253, 258, 265, 275, 303, 321, 328, 335, 339, 343, 349, 356, 360, 369, 370, 376, 392, 402, 431, 433, 434, 441, 450, 450], "A": [47, 47, 47, 47, 65, 65, 113, 113, 113, 113, 123, 123, 128, 128, 128, 128, 145, 145, 184, 184, 184, 184, 201, 201, 225, 225, 238, 238, 238, 238, 255, 255, 255, 255, 310, 310, 310, 310, 343, 343, 343, 343, 344, 344, 406, 406, 406, 406, 409, 409, 453, 453, 466, 466], "L": [52, 52, 67, 67, 73, 73, 98, 98, 107, 107, 120, 120, 131, 131, 145, 145, 149, 149, 166, 166, 190, 190, 191, 191, 220, 220, 232, 232, 241, 241, 255, 255, 270, 270, 314, 314, 331, 331, 337, 337, 352, 352, 360, 360, 376, 376, 402, 402, 433, 433, 438, 438, 447, 447]}, "dispersion_cm-1": {"(ζ, 0, 0)": {"ζ = 0": [0, 0, 0, 79, 79, 92, 94, 98, 98, 114, 114, 119, 124, 124, 127, 135, 156, 167, 180, 188, 188, 190, 192, 209, 212, 229, 237, 238, 238, 238, 254, 255, 257, 257, 309, 309, 310, 310, 339, 340, 343, 346, 346, 355, 402, 403, 407, 408, 408, 411, 452, 459, 459, 465], "ζ = 1/4*": [31, 55, 57, 72, 80, 89, 90, 95, 101, 102, 111, 123, 125, 133, 134, 135, 140, 156, 178, 179, 191, 192, 205, 209, 212, 218, 230, 233, 235, 245, 252, 257, 265, 273, 301, 306, 317, 323, 339, 343, 347, 350, 356, 358, 390, 393, 399, 405, 421, 422, 441, 447, 453, 462], "ζ = 1/2": [27, 48, 59, 62, 83, 96, 98, 100, 103, 106, 113, 126, 131, 134, 140, 145, 152, 152, 158, 181, 186, 191, 193, 194, 201, 219, 230, 235, 242, 245, 253, 258, 265, 275, 303, 321, 328, 335, 339, 343, 349, 356, 360, 369, 370, 376, 392, 402, 431, 433, 434, 441, 450, 450]}, "(ζ, ζ, 0)": {"ζ = 0": [0, 0, 0, 79, 79, 92, 94, 98, 98, 114, 114, 119, 124, 124, 127, 135, 156, 167, 180, 188, 188, 190, 192, 209, 212, 229, 237, 238, 238, 238, 254, 255, 257, 257, 309, 309, 310, 310, 339, 340, 343, 346, 346, 355, 402, 403, 407, 408, 408, 411, 452, 459, 459, 465], "ζ = 1/3*": [65, 65, 73, 73, 83, 83, 86, 86, 94, 94, 107, 109, 114, 139, 151, 151, 161, 161, 171, 171, 189, 189, 204, 204, 205, 207, 223, 223, 232, 236, 242, 260, 288, 288, 313, 313, 328, 334, 340, 340, 351, 351, 361, 363, 377, 377, 395, 395, 430, 438, 438, 444, 444, 444], "ζ = 1/2": [27, 48, 59, 62, 83, 96, 98, 100, 103, 106, 113, 126, 131, 134, 140, 145, 152, 152, 158, 181, 186, 191, 193, 194, 201, 219, 230, 235, 242, 245, 253, 258, 265, 275, 303, 321, 328, 335, 339, 343, 349, 356, 360, 369, 370, 376, 392, 402, 431, 433, 434, 441, 450, 450]}, "(0, 0, ζ)": {"ζ = 0": [0, 0, 0, 79, 79, 94, 98, 98, 114, 114, 119, 124, 124, 126, 128, 135, 135, 167, 180, 180, 188, 188, 192, 209, 212, 231, 237, 237, 238, 238, 254, 254, 257, 257, 309, 309, 310, 310, 339, 339, 343, 346, 346, 346, 403, 403, 407, 408, 408, 411, 452, 459, 459, 464], "ζ = 1/4*": [24, 24, 35, 67, 67, 86, 105, 105, 119, 119, 120, 121, 121, 126, 133, 134, 134, 160, 181, 181, 187, 187, 194, 208, 216, 230, 237, 237, 238, 238, 254, 254, 256, 256, 309, 309, 310, 310, 340, 340, 343, 345, 345, 345, 404, 404, 407, 407, 408, 410, 452, 456, 464, 465], "ζ = 1/2": [47, 47, 47, 47, 65, 65, 113, 113, 113, 113, 123, 123, 128, 128, 128, 128, 145, 145, 184, 184, 184, 184, 201, 201, 225, 225, 238, 238, 238, 238, 255, 255, 255, 255, 310, 310, 310, 310, 343, 343, 343, 343, 344, 344, 406, 406, 406, 406, 409, 409, 453, 453, 466, 466]}}, "density_of_states": {"bin_width_cm-1": 25, "percent_of_modes": [0, 2, 6, 7, 9, 7, 4, 7, 7, 7, 5, 2, 6, 8, 5, 5, 4, 7, 2]}, "mean_frequency_cm-1": 240, "mean_frequency_by_element_cm-1": {"Sr": 137, "Zn": 192, "Co": 220, "F": 269}, "debye_temperature_of_the_mean_frequency_K": 461, "widest_gap_cm-1": 10, "branch_groups": [{"branches": 34, "range_cm-1": [0, 290], "kinetic_energy_percent": {"F": 56, "Sr": 17, "Zn": 14, "Co": 13}}, {"branches": 20, "range_cm-1": [300, 466], "kinetic_energy_percent": {"F": 85}}], "zero_point_energy_meV_per_atom": 44.7, "vibrational_free_energy_meV_per_atom": {"50 K": 44, "100 K": 42, "200 K": 28, "298 K": 4, "600 K": -108, "1000 K": -315}, "vibrational_entropy_J_per_K_mol_atoms": {"50 K": 2.5, "100 K": 8.0, "200 K": 18.8, "298 K": 27.0, "600 K": 43.2, "1000 K": 55.7}, "isochoric_heat_capacity_J_per_K_mol_atoms": {"50 K": 4.9, "100 K": 11.5, "200 K": 19.1, "298 K": 21.9, "600 K": 24.1, "1000 K": 24.6}, "isochoric_specific_heat_at_298_K_J_per_g_K": 0.604, "mean_on_site_force_constant_N_per_m": {"Sr": 122, "Zn": 184, "Co": 217, "F": 97}, "rms_displacement_along_one_axis_at_298_K_Å": {"Sr": 0.099, "Zn": 0.099, "Co": 0.098, "F": 0.131}, "rms_displacement_along_one_axis_at_0_K_Å": {"Sr": 0.043, "Zn": 0.044, "Co": 0.044, "F": 0.068}, "rms_displacement_by_axis_at_298_K_Å": {"Sr": {"c": 0.085, "perpendicular to c": 0.105}, "Zn": {"c": 0.112, "perpendicular to c": 0.092}, "Co": {"c": 0.113, "perpendicular to c": 0.089}, "F": {"c": 0.14, "perpendicular to c": 0.126}}}, "structure": {"cell": {"a": 5.343, "c": 10.37}, "sites": [["Sr", "2b", 0, 0, 0], ["Zn", "2c", "1/3", "2/3", 0.25], ["Co", "2d", "2/3", "1/3", 0.25], ["F", "12i", -0.0018, 0.3602, 0.6434]], "relaxed_in": "r²SCAN+U (U = 2.3 eV on Co)", "starting_structure": "a calculated one from the Alexandria database"}, "ground_state": {"method": "r²SCAN+U", "program": "dft", "energy_above_hull_meV_per_atom": 21, "magnetic_order": "ferromagnetic", "kind_of_order_is_decided_in_this_method": false}, "notes_on_the_results": {"notes": ["The zone's boundary is listed only where a wave doubles the cell. The softest mode there has 43% of its kinetic energy on Sr, 30% on F, 14% on Zn and 13% on Co, and moves the atoms mostly perpendicular to c. Sr moves furthest.", "The forces are those of its calculated ferromagnetic order at 0 K.", "The remaining notes are on the crystal's structure and ground state.", "The magnetic order is undecided, since the lowest states are too close to rank with confidence."]}, "run_times": {"this_property": ["r²SCAN+U single point (18 atoms, 96 k-points, spin-polarised): 39 s on 4 vCPUs (AMD EPYC).", "r²SCAN+U single point, 47 runs (spin-polarised): from 30 s (18 atoms, 96 k-points) to 1.7 min (36 atoms, 48 k-points) on 16 vCPUs, summing to 50 min.", "PBEsol+U single point, 5 runs (18 atoms, spin-polarised): from 9 s (32 k-points, light settings) to 23 s (196 k-points) on 4 vCPUs (AMD EPYC), summing to 69 s.", "PBEsol+U search for the lowest filling of the orbitals, 2 runs (18 atoms, 12 k-points, spin-polarised, light settings): 5 to 48 s each on 4 vCPUs (AMD EPYC).", "PBEsol+U relaxation (18 atoms, 48 k-points, spin-polarised, 5 steps): 25 s on 4 vCPUs (AMD EPYC).", "PBEsol+U single point with band energies, 2 runs (18 atoms, 196 k-points, spin-polarised): 12 s (bands at 21 k-points) and 14 s (bands at 37 k-points) on 16 vCPUs (AMD EPYC).", "PBEsol+U DFPT permittivity and Born charges with their ground state (18 atoms, 48 k-points, spin-polarised): 94 s on 16 vCPUs (AMD EPYC).", "phonopy, phonon spectrum and thermal properties from given force constants (18 atoms): 5 s on 4 vCPUs (AMD EPYC).", "phonopy, phonon density of states from given force constants (18 atoms): 3 s on 4 vCPUs (AMD EPYC).", "phonopy, phonon dispersion from given force constants (18 atoms): 2 s on 4 vCPUs (AMD EPYC).", "Together these used 14 vCPU-hours."]}}